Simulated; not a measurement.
{"formula": "Y6Mg2ON", "space_group": "Fm-3m", "property": "optical response and colour of a metal", "method": {"name": "r²SCAN", "program": "dft", "known_error": "In our tests on 21 metals, its reflectance near 633 nm missed the measured one by 4 percentage points in the median, but by 19 to 28 in copper, TiN and AuAl₂, and in an earlier test by 38 in VN."}, "notes": ["The spectrum is that of independent particles, without local fields or spin–orbit coupling. The free electrons' damping isn't calculated, but taken as 0.1 eV. The transitions between bands are smeared by 0.1 eV, and their lifetimes, which would smooth peaks and dips, are left out.", "A reflectance is a flat surface's at normal incidence, and the colour is that of its mirror reflection in daylight. They and ε are means over polarisations. The film is free-standing and has that mean ε, and the sunlight is AM1.5G. The sphere is far smaller than the wavelength, and a value for a range is a mean over photon energy. The dip is the lowest clear local minimum from 390 to 750 nm, and its place is only rough.", "The lowest plasmon is taken as the first energy at which ε₁ rises through zero with an ε₂ under 2, or under 5 if that zero is sharp. The strongest peak of energy loss can lie far higher."], "structure": {"cell": {"a": 9.719}, "sites": [["Y", "24e", 0.2522, 0, 0], ["Mg", "8c", 0.25, 0.25, 0.25], ["O", "4a", 0, 0, 0], ["N", "4b", 0.5, 0.5, 0.5]], "relaxed_in": "r²SCAN", "starting_structure": "a calculated one from the Alexandria database"}, "values": {"unscreened_plasma_energy_of_free_electrons_eV": 2.35, "lowest_plasmon_eV": 7.92, "interband_onset_eV": null, "reflectance_percent": {"450 nm": 50, "550 nm": 51, "633 nm": 43, "650 nm": 44}, "permittivity_at_633_nm": {"ε1": 5.2, "ε2": 14}, "dip_in_reflectance": {"wavelength_nm": 420, "reflectance_percent": 44}, "interband_ε2": {"0.5 eV": 26, "0.75 eV": 27, "1 eV": 20, "1.25 eV": 21, "1.5 eV": 11, "2 eV": 14, "3 eV": 10, "5 eV": 3.5}, "colour_CIELAB": {"L*": 75, "a*": -7, "b*": 0, "C*": 7}, "sunlight_absorbed_by_an_opaque_piece_percent": 52, "daylight_through_a_10_nm_film_percent": 26, "absorption_of_a_small_sphere_in_water_um2_per_um3": {"400 to 700 nm": 18, "700 to 1350 nm": 6.9}, "mean_interband_ε2_from_800_to_2500_nm": 21}, "ground_state": {"method": "r²SCAN", "program": "dft", "energy_above_hull_meV_per_atom": 9, "magnetic_order": "none"}, "notes_on_the_results": {"notes": ["The mean ε₁ first rises through zero at 0.38 eV, but with an ε₂ of 31 that is too damped to count as a plasmon. The lowest zero that is sharp, or has little loss, is the plasmon at 7.92 eV.", "Up to 8 eV, the mean ε₂ of the transitions between bands has local peaks of 27 at 0.6 eV, 20 at 2.2 eV and 6.6 at 5.9 eV. It is already over 1 at 0.3 eV, the lowest energy that is looked at, so no onset is given. A clear window, in which it stays under 1 just above the plasmon, is looked for only where the plasmon lies under 5 eV.", "Between 0.5 and 5 eV, a small sphere of it in water absorbs with its most prominent peak at 4.65 eV, where its cross-section for each volume is 93 μm² per μm³ and ε is −1.3 + 4.2i. The sphere's plasmon needs ε₁ near −3.5 and a small ε₂."]}, "run_times": {"this_property": ["r²SCAN single point with independent-particle optics (10 atoms, 7×7×7 k-mesh, 145 bands, k·p interpolation between the k-points): 50 s on 4 vCPUs (AMD EPYC)."]}}